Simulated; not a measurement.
{"formula": "VSeI", "space_group": "I-4m2", "property": "relaxed structure and formation energy", "method": {"name": "r²SCAN+rVV10", "program": "dft"}, "notes": ["A learned potential took the relaxation's first steps, and DFT finished it. No distortion of lower symmetry was looked for, except any that an order of spins or orbitals brings, so the crystal may be unstable against one.", "The values with spin–orbit coupling rest on a further run, with no atom moved and the spins started along c. All the others leave it out.", "The hull is built from a list of measured and predicted phases of these elements, in the same method. Most of those were relaxed by a learned potential and then loosely by DFT, which in a few left the potential's cell as it was.", "In our tests the cohesive energies of 22 transition metals missed by 0.4 eV per atom on average, and a compound carries its elements' errors in proportion.", "The formation energy is relative to bcc V, trigonal Se and solid I₂.", "Its gap is called direct or indirect in the zone of the magnetic cell, which is twice as large as the crystal's primitive cell and folds its bands.", "Without a U, the gap in r²SCAN+rVV10 of a compound with moments on an open d shell can be several times too narrow.", "r²SCAN+rVV10 can choose the wrong magnetic order, or give one to a crystal that really has none."], "caution": "Some of these results are doubtful; see the notes after them.", "values": {"formation_energy_eV_per_atom": -0.863, "energy_above_hull_meV_per_atom": 16, "cohesive_energy_eV_per_atom": 3.89, "band_gap_eV": 0.68, "gap_is_direct": false, "least_direct_gap_eV": 0.74, "density_g_per_cm3": 5.47, "volume_Å3_per_atom": 26.0, "magnetic_order": "antiferromagnetic", "kind_of_order_is_decided_in_this_method": false, "net_moment_μB_per_formula_unit": 0.0, "formation_energy_with_spin_orbit_eV_per_atom": -0.854, "band_gap_with_spin_orbit_eV": 0.67, "dimensions_of_bonding": 3, "is_polar": false, "nearest_neighbours_Å": {"V–Se": 2.41, "V–I": 2.85}, "neighbours": {"V": "3 Se (1 at 2.41 and 2 at 2.52 Å), 3 I (2 at 2.85 and 1 at 2.94 Å) and 2 V at 3.19 Å [VSe₃I₃ octahedron, angles 81 to 99°]", "Se": "3 V (1 at 2.41 and 2 at 2.52 Å)", "I": "3 V (2 at 2.85 and 1 at 2.94 Å)"}, "lowest_mixture_of_other_formulas": [{"formula": "V5Se8", "space_group": "C2/m", "share_of_atoms": 0.542, "formation_energy_eV_per_atom": -0.987, "structure_is_from": "the Materials Project"}, {"formula": "V3I8", "space_group": "R-3m", "share_of_atoms": 0.458, "formation_energy_eV_per_atom": -0.75, "structure_is_by_analogy": true}], "energy_above_that_mixture_meV_per_atom": 16}, "structure": {"cell": {"a": 7.707, "c": 10.508}, "sites": [["V", "8i", 0.2238, 0, 0.0978], ["Se", "8i", 0.2334, 0, 0.8688], ["I", "8i", 0.2563, 0, 0.3765]], "relaxed_in": "r²SCAN+rVV10", "before_relaxation": {"source": "a guess, made by putting other elements into another crystal's structure, and relaxing or resizing it with learned potentials", "space_group": "F-43m", "cell": {"a": 10.654}, "sites": [["V", "16e", 0.0992, 0.0992, 0.0992], ["Se", "16e", 0.8742, 0.8742, 0.8742], ["I", "16e", 0.372, 0.372, 0.372]]}}, "notes_on_the_results": {"notes": ["The crystal's relaxation began in space group F-43m with 12 atoms in the primitive cell, and didn't keep that symmetry.", "Through its 3 Se and 3 I, V shares edges with 6 V.", "Another structure of this formula, one built by analogy with a form of NbSeI, in space group I-4m2 too but with its atoms arranged differently, lies 9 meV per atom above the crystal.", "The magnetic order is undecided, since the states that were compared may fill their orbitals differently.", "Against the structure on which the magnetic orders were first compared, the lowest one's relaxation strains the crystal by up to 2.1% and shifts atoms by up to 0.13 Å."], "on_the_method": {"known_error": "On compounds with a large volume per atom in our tests, it missed measured formation enthalpies by 0.06 eV per atom and volumes by 1.7% on average. Its competing phases and elements may have used any of our builds. Put on one zero, their energies agreed within 0.13 meV per atom in nine of ten, but about one magnetic run in fifty ended in another state."}}, "run_times": {"relaxation_and_ground_state": ["The learned potential PET-OMat, first guess at the structure, which DFT may not use (12 atoms): 8 s on 4 vCPUs (Intel Xeon).", "r²SCAN+rVV10 single point, 5 runs (12 atoms, spin-polarised): from 27 s to 6.5 min (both of those: 4×4×4 k-mesh, light settings) on 4 vCPUs, summing to 10 min.", "r²SCAN+rVV10 single point, 2 runs (spin-polarised): 37 s (24 atoms, 108 k-points, light settings) and 71 s (12 atoms, 7×7×7 k-mesh) on 16 vCPUs.", "r²SCAN+rVV10 relaxation (12 atoms, 5×5×5 k-mesh, spin-polarised, 6 steps): 84 s on 16 vCPUs (AMD EPYC).", "r²SCAN+rVV10 single point, 6 runs (12 atoms, light settings): from 14 s to 37 s (both of those: 4×4×4 k-mesh, spin-polarised) on 4 vCPUs, summing to 2.1 min.", "r²SCAN+rVV10 single point, 16 runs (spin-polarised): from 7 s (12 atoms, 4×4×4 k-mesh, light settings) to 73 s (24 atoms, 108 k-points, light settings) on 16 vCPUs, summing to 5.3 min.", "r²SCAN+rVV10 relaxation, 8 runs (spin-polarised): from 12 s (12 atoms, 5×5×5 k-mesh, 2 steps) to 71 s (24 atoms, 64 k-points, 6 steps) on 16 vCPUs, summing to 4.6 min.", "r²SCAN+rVV10 single point with band energies, 4 runs (24 atoms, spin-polarised): from 21 s (36 k-points, bands at 13 k-points) to 92 s (64 k-points, bands at 27 k-points) on 16 vCPUs, summing to 3.9 min.", "r²SCAN+rVV10+SOC single point with band energies (24 atoms, 36 k-points, bands at 13 k-points): 67 s on 16 vCPUs (AMD EPYC).", "Together these used 5.7 vCPU-hours."]}}